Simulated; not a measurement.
{"material": "amorphous Zr₆₅Ba₁₉Ti₁₆ oxide", "family": "amorphous high-κ oxides", "design": {"base": "Zr", "second": "Ti", "second_percent": 16, "third": "Ba", "third_percent": 19, "fourth": null, "fourth_percent": 0, "nitrogen": 0}, "nominal_atomic_percent": {"Ba": 6.76, "O": 64.41, "Ti": 5.69, "Zr": 23.13}, "method": "One cell of this glass, which learned potentials quenched from the melt and DFT then relaxed. One cell's values scatter about the glass's. Springs kept the hot anions from pairing. So fast a quench leaves more disorder than a real glass has, and the composition may really crystallise or unmix. VASP then calculated the cells in r²SCAN+rVV10 at one k-point, without spin. A cell counts as relaxed if no force is over 0.15 eV/Å. A learned potential proposes how the ions follow a strain or a field, and directions in which it slides are pinned. That can leave one cell's modulus a fifth too high. The moduli are Voigt's averages, an upper bound. Neighbours are counted within 1.32 times the cation's usual distance to its three nearest anions, and their means are over the cations. The mean bond length averages each kind of bond's median. The formation energy is from the elements' crystals and molecules, whose runs had their own cutoff and k-meshes, with no correction. The electrons' responses are plain r²SCAN's. The spectrum is of independent electrons on a finer mesh, with the empty bands raised by HSE06's shift. Tauc's line is fitted where α is 30,000 to 200,000 per cm, and no gap is given where it ends well below the cells' lowest transitions. The index is at 633 nm, from ε∞ in a finite field, with that spectrum's dispersion.", "check_against_measurements": {"summary": "Against measurements on dense films and bulk glasses of oxides and oxynitrides, this method's mean error, and its root-mean-square error in a change, were: density 1% low and 5% (45 cases); Young's modulus 18% low and 21% (29 cases); index 1% high and 3% (34 cases); dielectric constant κ 3% low and 37% (76 cases); Tauc gap 13% low and 23% (31 cases, and 1 with no value). Over amorphous materials of all sorts, they were 1% high and 2% for 50 bond lengths, and 1% high and 13% for 53 coordination numbers. No formation energy or thermal conductivity was compared.", "properties": {"density": {"bar": "met", "least_change_taken_as_resolved": "12%"}, "Young's modulus": {"bar": "missed, with an error in a change of 21% (23% among films), against a bar of 11% and 64% for predicting no change", "least_change_taken_as_resolved": "26%"}, "refractive index": {"bar": "missed, with an error in a change of 4.1% among films, against a bar of 3.5% and 19% for predicting no change", "least_change_taken_as_resolved": "7%"}, "dielectric constant κ": {"bar": "missed, with an error in a change of 37% (45% among films), against a bar of 15% and 90% for predicting no change", "least_change_taken_as_resolved": "57%"}, "Tauc gap": {"bar": "missed, with an error in a change of 23%, against a bar of 9% and 39% for predicting no change", "least_change_taken_as_resolved": "26%"}, "mean bond length": {"bar": "missed, with an error in a change of 2.7% among films, against a bar of 2% and 22% for predicting no change", "least_change_taken_as_resolved": "4%"}, "mean coordination number": {"bar": "missed, with an error in a change of 13% (15% among films), against a bar of 10% and 69% for predicting no change", "least_change_taken_as_resolved": "17%"}}}, "known_limit": "In the comparison with measurements, five of nine films with much La or Zr had a calculated κ of 1.6 to 1.8 times the measured one, though two of LaLuO₃ had a third too little. So a rise in κ that comes from adding either may not be real.", "atoms_in_the_cell": {"Ba": 7, "O": 63, "Ti": 5, "Zr": 23}, "density_g_per_cm3": 5.023, "youngs_modulus_gpa": 96.481, "mean_coordination": 6.543, "mean_bond_length_angstrom": 2.288, "formation_energy_ev_per_atom": -3.555, "bulk_modulus_gpa": 81.537, "shear_modulus_gpa": 37.029, "failures": [], "structure_from_the_learned_potential": {"cubic_cell_side_angstrom": 11.302, "positions_angstrom": {"Ba": [[0.471, 8.101, 2.465], [5.66, 2.082, 9.69], [11.29, 4.993, 5.613], [7.556, 6.361, 10.2], [10.058, 11.093, 10.627], [6.39, 4.42, 5.702], [4.509, 7.247, 2.979]], "O": [[10.56, 7.183, 9.701], [5.103, 5.923, 8.181], [6.067, 9.933, 6.871], [8.221, 7.222, 1.915], [2.402, 8.663, 4.252], [11.14, 2.592, 4.32], [8.05, 3.129, 3.579], [3.402, 11.201, 2.281], [3.451, 8.518, 8.103], [5.01, 11.295, 0.197], [1.607, 5.893, 1.19], [1.748, 2.57, 2.406], [7.419, 7.185, 7.497], [5.367, 2.26, 6.981], [9.691, 9.607, 2.143], [8.249, 9.487, 5.808], [9.504, 0.795, 3.103], [2.944, 1.097, 7.992], [8.863, 4.12, 9.516], [5.592, 8.357, 9.611], [3.121, 1.95, 10.856], [6.974, 11.072, 9.192], [9.194, 1.029, 8.289], [5.342, 4.074, 11.293], [3.0, 1.522, 5.047], [0.475, 3.15, 7.772], [3.317, 4.066, 5.93], [10.123, 8.38, 4.554], [7.447, 10.068, 3.494], [6.307, 7.847, 5.132], [8.457, 5.783, 4.779], [0.698, 10.964, 3.929], [10.483, 5.415, 3.023], [5.002, 3.247, 3.906], [6.182, 1.735, 2.068], [8.492, 1.913, 11.137], [5.924, 9.111, 1.481], [10.535, 5.083, 0.311], [7.959, 4.037, 1.204], [7.544, 11.081, 1.123], [1.218, 0.342, 9.661], [0.854, 0.101, 1.065], [2.622, 6.09, 9.532], [1.728, 4.886, 3.726], [8.926, 0.449, 5.681], [8.073, 8.916, 11.094], [3.227, 10.025, 10.192], [1.617, 6.447, 6.953], [9.052, 3.416, 6.452], [1.633, 4.099, 10.697], [0.872, 9.112, 7.788], [6.368, 5.434, 3.002], [4.222, 6.725, 0.301], [3.256, 3.533, 8.434], [10.87, 2.516, 10.127], [4.889, 10.302, 4.14], [1.579, 7.995, 11.004], [2.716, 10.277, 6.305], [4.039, 7.034, 6.099], [10.418, 2.709, 1.547], [10.162, 7.006, 6.969], [3.771, 4.376, 2.026], [9.379, 9.516, 8.36]], "Ti": [[8.022, 9.048, 1.64], [9.625, 3.472, 11.138], [3.655, 2.329, 6.769], [10.634, 8.187, 8.223], [6.371, 9.609, 5.077]], "Zr": [[6.337, 9.929, 10.666], [9.438, 10.215, 4.189], [2.344, 10.51, 8.382], [9.307, 2.238, 4.832], [8.591, 7.441, 5.806], [5.512, 7.824, 7.456], [3.501, 4.832, 0.091], [0.554, 4.37, 2.052], [2.746, 0.192, 0.281], [1.639, 2.449, 9.393], [3.031, 3.365, 3.878], [8.124, 10.808, 7.508], [5.576, 11.019, 2.19], [3.267, 5.405, 7.567], [0.768, 6.133, 10.62], [8.458, 5.405, 2.737], [5.769, 3.788, 2.08], [3.422, 7.915, 10.18], [0.265, 1.212, 2.64], [8.201, 1.753, 1.772], [2.734, 10.819, 4.349], [9.85, 2.874, 8.247], [2.372, 8.177, 6.248]]}}, "structure_relaxed_by_dft": {"cubic_cell_side_angstrom": 11.25, "positions_angstrom": {"Ba": [[0.427, 8.009, 2.455], [5.656, 2.083, 9.659], [11.227, 4.973, 5.583], [7.485, 6.342, 10.197], [10.013, 11.026, 10.568], [6.374, 4.439, 5.72], [4.443, 7.184, 2.963]], "O": [[10.487, 7.158, 9.685], [5.093, 5.861, 8.14], [6.025, 9.854, 6.841], [8.238, 7.2, 1.875], [2.355, 8.618, 4.22], [11.085, 2.594, 4.298], [7.995, 3.16, 3.517], [3.369, 11.124, 2.282], [3.426, 8.461, 8.066], [4.99, 0.034, 0.214], [1.63, 5.87, 1.175], [1.749, 2.539, 2.387], [7.392, 7.124, 7.46], [5.364, 2.248, 6.943], [9.658, 9.59, 2.133], [8.212, 9.457, 5.774], [9.436, 0.809, 3.085], [2.956, 1.08, 7.973], [8.812, 4.119, 9.449], [5.577, 8.31, 9.544], [3.117, 1.983, 10.829], [6.918, 11.032, 9.142], [9.176, 1.006, 8.24], [5.347, 4.059, 11.244], [2.993, 1.499, 5.02], [0.492, 3.135, 7.711], [3.284, 4.033, 5.913], [10.087, 8.322, 4.54], [7.413, 10.015, 3.466], [6.292, 7.79, 5.097], [8.444, 5.751, 4.743], [0.609, 10.899, 3.95], [10.463, 5.403, 3.003], [5.002, 3.273, 3.928], [6.145, 1.724, 2.089], [8.433, 1.905, 11.043], [5.893, 9.063, 1.455], [10.482, 5.069, 0.321], [7.932, 4.029, 1.153], [7.508, 11.041, 1.106], [1.241, 0.333, 9.651], [0.847, 0.08, 1.077], [2.622, 6.046, 9.508], [1.733, 4.874, 3.703], [8.863, 0.473, 5.643], [8.035, 8.9, 11.028], [3.275, 9.977, 10.155], [1.587, 6.405, 6.955], [8.981, 3.414, 6.416], [1.594, 4.075, 10.667], [0.857, 9.073, 7.755], [6.355, 5.454, 2.956], [4.235, 6.676, 0.301], [3.258, 3.508, 8.42], [10.809, 2.502, 10.068], [4.854, 10.251, 4.135], [1.579, 7.98, 10.947], [2.698, 10.22, 6.275], [4.013, 6.99, 6.056], [10.362, 2.683, 1.525], [10.108, 6.968, 6.949], [3.759, 4.345, 2.024], [9.311, 9.461, 8.333]], "Ti": [[7.991, 9.02, 1.628], [9.548, 3.482, 11.068], [3.649, 2.297, 6.743], [10.568, 8.147, 8.2], [6.342, 9.556, 5.036]], "Zr": [[6.283, 9.89, 10.618], [9.445, 10.186, 4.177], [2.348, 10.437, 8.35], [9.236, 2.253, 4.792], [8.552, 7.411, 5.77], [5.496, 7.778, 7.413], [3.486, 4.78, 0.076], [0.571, 4.338, 2.025], [2.742, 0.204, 0.282], [1.626, 2.437, 9.356], [3.022, 3.345, 3.867], [8.071, 10.762, 7.465], [5.547, 10.97, 2.195], [3.247, 5.363, 7.538], [0.764, 6.119, 10.57], [8.442, 5.386, 2.709], [5.761, 3.779, 2.084], [3.432, 7.869, 10.142], [0.241, 1.205, 2.622], [8.158, 1.745, 1.733], [2.686, 10.748, 4.322], [9.814, 2.857, 8.197], [2.341, 8.126, 6.222]]}}, "run_times": ["melt and quench on the learned potential PET-MAD-S 1.6 (with VASP's single points, to correct its pressure), 6 runs (98 to 101 atoms): 4,266 to 8,882 s each on 4 vCPUs (AMD EPYC, Intel Xeon).", "r²SCAN+rVV10 relaxation in VASP, 6 runs (98 to 101 atoms): 457 to 6,138 s each on 16 vCPUs (AMD EPYC, Intel Xeon).", "r²SCAN response to a field in VASP, 4 runs (98 to 101 atoms): 1,300 to 2,764 s each on 16 vCPUs (AMD EPYC, Intel Xeon).", "r²SCAN+rVV10 force constants in VASP, 4 runs (98 to 101 atoms): 500 to 1,141 s each on 16 vCPUs (AMD EPYC, Intel Xeon).", "r²SCAN+rVV10 elastic constants in VASP, 6 runs (98 to 101 atoms): 917 to 1,548 s each on 16 vCPUs (AMD EPYC, Intel Xeon).", "HSE06 levels in VASP, 4 runs (98 to 101 atoms): 296 to 317 s each on 16 vCPUs (AMD EPYC, Intel Xeon).", "r²SCAN optical spectrum in VASP, 4 runs (98 to 101 atoms): 780 to 1,353 s each on 16 vCPUs (AMD EPYC)."]}